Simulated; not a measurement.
{"formula": "Re2O7", "space_group": "P2_12_12_1", "property": "relaxed structure and ground state", "method": {"name": "PBE0", "program": "dft", "in_general": "The crystal is relaxed with density functional theory in a plane-wave PAW code, using PBE0, a hybrid functional with a quarter of exact exchange, with spin. DFT starts from a learned potential's guess (PET-MAD or PET-OMat) where that lies near the starting structure, and from the starting structure too where the guess goes far. A few collinear magnetic orders are tried wherever a moment survives, and the relaxation keeps the starting symmetry unless such an order lowers it. All this is at 0 K, for perfectly ordered crystals, without zero-point energy, spin–orbit coupling, a Hubbard U or long-range dispersion forces. Here r²SCAN relaxes each crystal first and searches its magnetic orders. PBE0 then relaxes it again on a coarser k-mesh, and its energy is corrected to the usual mesh by the change that r²SCAN shows between the two. In HSE06, where we tested it, that leaves an error of about 2 meV per atom in an insulator, and up to 20 in a metal. Where both functionals give a crystal no moments and a gap of over 0.15 eV, and r²SCAN shows that the coarser mesh displaces its structure, that is corrected in the same way."}, "values": {"volume_Å3_per_atom": 16.3, "density_g_per_cm3": 5.48, "formation_energy_eV_per_atom": -1.456, "band_gap_eV": 5.16, "least_direct_gap_eV": 5.16, "magnetic_order": "none"}, "structure": {"cell": {"a": 5.535, "b": 12.926, "c": 16.399}, "sites": [["Re", "4a", 0.0482, 0.235, 0.1472], ["Re", "4a", 0.0484, 0.4622, 0.8534], ["Re", "4a", 0.1815, 0.022, 0.858], ["Re", "4a", 0.1868, 0.7937, 0.142], ["O", "4a", -0.0106, 0.2608, 0.2725], ["O", "4a", -0.0091, 0.4888, 0.7284], ["O", "4a", -0.0065, 0.2143, 0.0482], ["O", "4a", -0.0075, 0.4402, 0.9524], ["O", "4a", 0.0368, 0.7683, 0.0554], ["O", "4a", 0.0264, 0.9983, 0.9439], ["O", "4a", 0.0602, 0.2779, 0.6432], ["O", "4a", 0.0672, 0.0508, 0.3591], ["O", "4a", 0.2269, 0.075, 0.6463], ["O", "4a", 0.2288, 0.8473, 0.3526], ["O", "4a", 0.2497, 0.4407, 0.3563], ["O", "4a", 0.268, 0.6434, 0.3277], ["O", "4a", 0.2681, 0.8709, 0.6724], ["O", "4a", 0.2496, 0.3323, 0.1455]], "relaxed_in": "PBE0", "starting_structure": "a measured one from the Crystallography Open Database", "before_relaxation": {"space_group": "P2_12_12_1", "cell": {"a": 5.448, "b": 12.508, "c": 15.196}, "sites": [["Re", "4a", 0.0629, 0.2326, 0.1363], ["Re", "4a", 0.0656, 0.4749, 0.8697], ["Re", "4a", 0.1745, 0.0262, 0.8573], ["Re", "4a", 0.192, 0.7803, 0.1365], ["O", "4a", 0.011, 0.2522, 0.2725], ["O", "4a", 0.013, 0.5006, 0.7349], ["O", "4a", 0.017, 0.2157, 0.0273], ["O", "4a", 0.019, 0.4482, 0.9747], ["O", "4a", 0.033, 0.7372, 0.0437], ["O", "4a", 0.037, 0.9853, 0.9504], ["O", "4a", 0.042, 0.2904, 0.65], ["O", "4a", 0.079, 0.052, 0.3421], ["O", "4a", 0.217, 0.0837, 0.6313], ["O", "4a", 0.231, 0.8386, 0.3622], ["O", "4a", 0.234, 0.4191, 0.3822], ["O", "4a", 0.238, 0.6261, 0.3375], ["O", "4a", 0.245, 0.8753, 0.6628], ["O", "4a", 0.25, 0.3394, 0.1359]]}}, "measured": ["Measured at an unlisted temperature: a = 5.448 Å, b = 12.508 Å and c = 15.196 Å (Krebs et al., Inorganic Chemistry 8, 436, 1969; COD 4343785). The relaxed volume is 13.3% larger. In the measured cell, the relaxed fractional coordinates put the farthest atom 0.48 Å from its measured place. One Re atom's 4 nearest O in the measured crystal lie at a mean of 1.76 Å, and in the relaxed one the same atoms lie at a mean of 1.72 Å. Either the calculation or the measurement may be at fault, since published coordinates are often much less sure than the cell."], "notes_on_the_results": {"notes": ["Relaxed Re₂O₇: space group P2_12_12_1, 72 atoms in the primitive cell, 16.30 Å³ per atom, 5.48 g/cm³", "Neighbours: Re1 and Re2 have 6 O (3 at 1.67 to 1.75 and 3 at 2.10 to 2.15 Å) [ReO₆ octahedron, uneven bonds, angles 77 to 103°]. Re3 and Re4 have 4 O at 1.68 to 1.76 Å [ReO₄ tetrahedron]. O1, O2, O9, O10, O12 and O13 have 2 Re (1 at 1.75 to 1.76 and 1 at 2.10 to 2.15 Å) (148 to 155° apart). O3, O4, O5, O6, O7, O8, O11 and O14 have 1 Re at 1.67 to 1.68 Å. The shortest Re–Re distance is 3.74 Å.", "The strongest bonds, judged by their lengths, form layers, and the shortest contact between those is O–O at 3.19 Å.", "Formation energy: −1.456 eV per atom, from hcp Re (space group P6_3/mmc) and O₂ molecules.", "Magnetism: no moments.", "r²SCAN had relaxed the crystal to 14.70 Å³ per atom.", "Band gap (PBE0): 5.16 eV, direct, at Γ. On this structure r²SCAN's gap is 3.33 eV, and direct."]}, "run_times": {"this_calculation": ["The learned potential PET-MAD, first guess at the structure, which DFT may not use (72 atoms): 17 s on 4 vCPUs (Intel Xeon).", "r²SCAN single point, 2 runs (72 atoms): 43 s (12 k-points, spin-polarised) and 71 s (40 k-points) on 16 vCPUs.", "r²SCAN single point (72 atoms, 4 k-points): 27 s on 4 vCPUs (AMD EPYC).", "r²SCAN relaxation, 2 runs (72 atoms): 45 s (40 k-points, 2 steps) and 75 s (12 k-points, 9 steps) on 16 vCPUs (AMD EPYC).", "PBE0 relaxation, 2 runs (72 atoms, 4 k-points): 1.7 min (2 steps) and 3.9 min (9 steps) on 32 vCPUs (Intel Xeon).", "r²SCAN single point with band energies, 2 runs (72 atoms, 8 k-points): 32 s (bands at 4 k-points) and 65 s (bands at 39 k-points) on 16 vCPUs (AMD EPYC).", "PBE0 single point (72 atoms, 4 k-points): 53 s on 32 vCPUs (AMD EPYC).", "Together these used 5.0 vCPU-hours."]}}